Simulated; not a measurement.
{"formula": "Rb2Ba6Sb5HO", "space_group": "I4/mcm", "property": "electronic permittivity and Born charges", "method": {"name": "HSE06 perturbation theory, with the ions held, on the structure from r²SCAN+rVV10", "program": "dft", "known_error": "In our tests of HSE06 on 19 crystals without moments, the electronic permittivity was typically 2% from the measured one, and at worst 35% too low, but no tested crystal was molecular or hydrogen-bonded."}, "notes": ["The indices and the reflectance, at normal incidence, hold well below the gap and above the vibrations, and the polarisability is by Clausius and Mossotti's relation. A single permittivity is a mean over directions, and the single index and the reflectance follow from the mean electronic permittivity. The principal indices are listed lowest first, and the birefringence is their spread.", "Tensors have x along a and y in the plane of a and b, and a Born tensor is that of the atom at its site's listed position, with a row for each direction of the field. An element's sites are numbered in the structure's order.", "The structure's stability wasn't tested in HSE06.", "The values leave out spin–orbit coupling.", "The remaining notes are on the crystal's structure and ground state.", "Without spin–orbit coupling, a narrow gap in r²SCAN+rVV10 of a compound of Sb, Te, Hg or Tl can be too wide as well as too narrow."], "caution": "Some of these results are doubtful; see the notes after them.", "values": {"electronic_permittivity": 6.78, "refractive_index": 2.6, "principal_refractive_indices": [2.421, 2.69, 2.69], "birefringence": 0.268, "reflectance_below_the_gap": 0.198, "electronic_polarisability_Å3_per_formula_unit": 85.8, "electronic_permittivity_tensor": [[7.23, 0, 0], [0, 7.23, 0], [0, 0, 5.86]], "born_charges_e": [{"site": "Rb", "mean": 1.25, "tensor": [[1.0, 0.2, 0], [0.2, 1.0, 0], [0, 0, 1.77]]}, {"site": "Ba1", "mean": 2.59, "tensor": [[2.83, -0.5, 0], [0.5, 2.83, 0], [0, 0, 2.1]]}, {"site": "Ba2", "mean": 2.19, "tensor": [[2.31, 0.34, -0.34], [0.34, 2.31, -0.34], [-0.09, -0.09, 1.96]]}, {"site": "Sb1", "mean": -2.94, "tensor": [[-3.11, 0, 0], [0, -3.11, 0], [0, 0, -2.59]]}, {"site": "Sb2", "mean": -2.27, "tensor": [[-2.44, 0.32, -0.05], [0.32, -2.44, -0.05], [-0.16, -0.16, -1.93]]}, {"site": "O", "mean": -3.04, "tensor": [[-2.96, 0, 0], [0, -2.96, 0], [0, 0, -3.2]]}, {"site": "H", "mean": -1.39, "tensor": [[-1.05, 0.09, 0], [-0.09, -1.05, 0], [0, 0, -2.05]]}]}, "structure": {"cell": {"a": 8.822, "c": 28.066}, "sites": [["Rb", "8h", 0.1677, 0.6677, 0], ["Ba", "8f", 0, 0, 0.0932], ["Ba", "16l", 0.1586, 0.6586, 0.194], ["Sb", "4a", 0, 0, 0.25], ["Sb", "16l", 0.116, 0.616, 0.3974], ["O", "4b", 0, 0.5, 0.25], ["H", "4c", 0, 0, 0]], "relaxed_in": "r²SCAN+rVV10", "starting_structure": "a calculated one from the Materials Project"}, "ground_state": {"method": "r²SCAN+rVV10", "program": "dft", "energy_above_hull_meV_per_atom": 16, "magnetic_order": "none"}, "notes_on_the_results": {"notes": ["Those differ slightly, which adds to the error of any difference between the runs, and can by itself fail a check.", "The field's k-mesh was a little too coarse. So HSE06's response is corrected by two thirds of the change that r²SCAN shows from that mesh to a converged one, since HSE06's electronic permittivity changed by about that share in our tests. Uncorrected, the mean electronic permittivity is 6.58.", "Where the gap without exact exchange is narrow or closed, as it is here, HSE06's electronic permittivity can be far off."]}, "run_times": {"this_property": ["HSE06 single point (30 atoms, 9 k-points): 49 s on 16 vCPUs (Intel Xeon).", "HSE06 DFPT permittivity and Born charges with their ground state (30 atoms, 9 k-points): 38 min on 32 vCPUs (Intel Xeon).", "r²SCAN DFPT permittivity and Born charges with their ground state (30 atoms, 9 k-points): 4.2 min on 16 vCPUs (Intel Xeon).", "r²SCAN DFPT permittivity and Born charges with their ground state (30 atoms, 32 k-points, further k-points of its own for the field's response): 2.9 min on 16 vCPUs (Intel Xeon).", "Together these used 22 vCPU-hours."]}}